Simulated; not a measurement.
{"formula": "Ca6Co3FeO12", "space_group": "C2", "property": "band gap", "method": {"name": "HSE06, without phonons or spin–orbit coupling", "program": "dft", "known_error": "In our tests on 44 magnetic insulators of 3d metals, HSE06 missed the measured gap, mostly an edge of absorption, by 0.7 eV on average, and was usually too wide."}, "notes": ["Whether the gap is direct is judged in the zone of the magnetic cell, which is twice as large as the crystal's primitive cell and folds its bands.", "Excitations within a partly filled d shell can absorb light far below this gap.", "The remaining notes are on the crystal's structure and ground state.", "r²SCAN+U can choose the wrong magnetic order, or give one to a crystal that really has none.", "With a U, an order of the d orbitals can distort a crystal far more than it really does."], "caution": "The crystal's structure or ground state is in some doubt; see the notes after the results.", "structure": {"cell": {"a": 8.673, "b": 9.051, "c": 6.288, "beta": 93.54}, "sites": [["Ca", "2a", 0, 0, 0], ["Ca", "2b", 0, 0.2401, 0.5], ["Ca", "4c", 0.1826, 0.5542, 0.6318], ["Ca", "4c", 0.1827, 0.6835, 0.1315], ["Co", "2a", 0, 0.3641, 0], ["Co", "4c", 0.2493, 0.3704, 0.2506], ["Fe", "2b", 0, 0.8705, 0.5], ["O", "4c", 0.0592, 0.7716, 0.7901], ["O", "4c", 0.0611, 0.4708, 0.2922], ["O", "4c", 0.124, 0.0347, 0.6589], ["O", "4c", 0.1242, 0.2054, 0.1598], ["O", "4c", 0.2201, 0.4341, 0.9613], ["O", "4c", 0.2226, 0.8048, 0.4597]], "relaxed_in": "r²SCAN+U (U = 2.3 eV on Co and 2.5 eV on Fe)", "starting_structure": "a calculated one from the Materials Project"}, "values": {"band_gap_eV": 2.63, "gap_type": "direct", "least_direct_gap_eV": 2.63, "sizes_of_the_largest_moments_within_atomic_spheres_μB": {"Fe": 3.98, "Co": 3.03, "O": 0.14}}, "ground_state": {"method": "r²SCAN+U", "program": "dft", "energy_above_hull_meV_per_atom": 11, "band_gap_eV": 1.47, "magnetic_order": "antiferromagnetic", "kind_of_order_is_decided_in_this_method": false}, "notes_on_the_results": {"notes": ["The remaining notes are on the crystal's structure and ground state.", "The crystal's relaxation began in space group R32 with 22 atoms in the primitive cell, and didn't keep that symmetry."]}, "run_times": {"this_property": ["HSE06 single point with band energies (44 atoms, 16 k-points, bands at 4 k-points, spin-polarised): 2.0 min on 32 vCPUs (AMD EPYC)."]}}